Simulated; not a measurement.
{"formula": "HfTi2Fe4As4", "space_group": "Pm", "property": "magnetic ground state among collinear orders", "method": {"name": "r²SCAN", "program": "dft", "known_error": "On metals of V to Ni other than oxides and halides in our tests, it told rightly whether a magnet has a net moment or is an antiferromagnet in 82 of 96, made strong magnets' net moments 14% too large on average, and gave moments to 13 of 22 that have no magnetic order. Its competing phases and elements may have used any of our builds. Put on one zero, their energies agreed within 0.13 meV per atom in nine of ten, but about one magnetic run in fifty ended in another state."}, "notes": ["The moments are spins alone, and a site's is that within a sphere whose radius is about 0.4 of its atom's shortest bond.", "A label such as Ti1 counts that element's sites, in the structure's order.", "The values with spin–orbit coupling rest on a further run, with no atom moved and the spins started along c. All the others leave it out.", "r²SCAN puts the magnetic metals Cr, Fe and Co too low in energy beside many of their compounds, so one that has been made can seem unstable, most of all where that element is among its competing phases.", "Plain r²SCAN's moments in the antiferromagnetic metals that we tested were about right where the measured ones are large, but 1 to 2 μB too high where those are about 2 μB or less. Plain r²SCAN also gives moments, small or large, to many metals that have no magnetic order."], "caution": "Some of these results are doubtful; see the notes after them.", "structure": {"cell": {"a": 6.34, "b": 3.61, "c": 7.5, "beta": 90.59}, "sites": [["Hf", "1a", 0, 0, 0], ["Ti", "1b", 0.1043, 0.5, 0.3465], ["Ti", "1b", 0.5949, 0.5, 0.4972], ["Fe", "1a", 0.4145, 0, 0.2295], ["Fe", "1a", 0.9229, 0, 0.6251], ["Fe", "1b", 0.1603, 0.5, 0.7286], ["Fe", "1b", 0.6797, 0.5, 0.1211], ["As", "1a", 0.3088, 0, 0.5493], ["As", "1a", 0.8017, 0, 0.3189], ["As", "1b", 0.3134, 0.5, 0.0284], ["As", "1b", 0.7638, 0.5, 0.8044]], "relaxed_in": "r²SCAN", "starting_structure": "a calculated one from the Open Quantum Materials Database"}, "values": {"magnetic_order": "antiferromagnetic", "kind_of_order_is_decided_in_this_method": true, "net_moment_μB_per_formula_unit": 0.0, "site_moments_μB": {"Ti1": [0.33, -0.33], "Ti2": [0.29, -0.29], "Fe1": [2.6, -2.6], "Fe2": [2.54, -2.54], "Fe3": [2.57, -2.57], "Fe4": [2.47, -2.47]}, "with_spin_orbit": {"sizes_of_spin_moments_μB": {"Ti": 0.3, "Fe": {"from": 2.47, "to": 2.6}}}, "without_it_on_the_same_k_points": {"sizes_of_spin_moments_μB": {"Ti": 0.3, "Fe": {"from": 2.47, "to": 2.6}}}, "list_of_orders": [{"order": "the ground state's order (spins opposed in none of the Fe2–Fe3 pairs at 2.44 Å, all of the Fe3–Fe4 pairs at 4.29 Å, none of the Fe1–Fe2 pairs at 4.30 Å and none at 4.37 Å)", "energy_meV_per_magnetic_atom": -20}, {"order": "spins opposed in none of the Fe2–Fe3 pairs at 2.44 Å, all of the Fe3–Fe4 pairs at 4.29 Å, all of the Fe1–Fe2 pairs at 4.30 Å and all at 4.37 Å", "energy_meV_per_magnetic_atom": -2.8}, {"order": "parallel spins", "energy_meV_per_magnetic_atom": 0}, {"order": "spins opposed in all of the Fe2–Fe3 pairs at 2.44 Å, all of the Fe3–Fe4 pairs at 4.29 Å, none of the Fe1–Fe2 pairs at 4.30 Å and none at 4.37 Å", "energy_meV_per_magnetic_atom": 171}]}, "ground_state": {"method": "r²SCAN", "program": "dft", "energy_above_hull_meV_per_atom": 49}, "notes_on_the_results": {"notes": ["By their coarse meshes of k-points, the list's energies can be several meV off.", "Spins are parallel out to 3.61 Å, and opposed in all of the Fe3–Fe4 pairs at 4.26 Å and in none of the Fe1–Fe2 pairs at 4.33 Å.", "This is the lowest state found from 38 collinear starts. The list's distances and energies, per Fe, are from rougher runs with fewer k-points, on the structure relaxed from parallel spins. With the two compared states relaxed and with the full k-points, this state lies 26 meV per Fe below parallel spins. The list leaves out further states, from +17.7 up."]}}